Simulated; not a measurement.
{"formula": "FrPaCl6", "space_group": "R-3m", "property": "electric field gradients and quadrupole couplings", "method": {"name": "r²SCAN+rVV10", "program": "dft", "known_error": "In our tests on 74 crystals, 83 quadrupole couplings of various elements lay typically 10% from the measured ones, and within 25% four times in five, though small ones can be far off."}, "notes": ["The gradients are for atoms at rest. Vzz is the tensor's principal value of largest size. A coupling is the size of eQVzz/h, for the isotope's tabulated quadrupole moment Q (Stone, IAEA, INDC(NDS)-0833, 2021). The gradients are calculated with harder PAW data than usual, which can change the gradients at elements other than Pa by about a tenth.", "Spin–orbit coupling is left out, which can move the gradients at and beside Pa. In our tests it moved some heavy elements' by next to nothing, and Bi's in Bi₂Se₃ by over half.", "The remaining notes are on the crystal's structure and ground state.", "Nearly all the compounds of Fr from which the hull is built are copies of like elements' compounds, so a missing competing phase is likelier than usual.", "Few compounds of Pa have been made, so a missing competing phase is likelier than usual.", "Where empty 5f levels set the gap, that in r²SCAN+rVV10 can be far narrower than a hybrid functional's, and we haven't tested it against measurement.", "With spin–orbit coupling a gap in r²SCAN+rVV10 is usually too narrow, so it needn't be nearer the real one than the gap without."], "structure": {"cell": {"a": 7.066, "c": 19.348}, "sites": [["Fr", "3a", 0, 0, 0], ["Pa", "3b", 0, 0, 0.5], ["Cl", "18h", 0.1693, 0.8307, 0.4235]], "relaxed_in": "r²SCAN+rVV10", "starting_structure": "a guess, made by putting other elements into another crystal's structure, with its cell estimated from like compounds, by learned potentials and a fit to DFT's volumes"}, "values": {"sites": {"Fr": {"Vzz_1e21_V_per_m2": 7.94, "asymmetry": 0.0}, "Pa": {"Vzz_1e21_V_per_m2": -4.59, "asymmetry": 0.0, "Vzz_axis": "along c"}, "Cl": {"Vzz_1e21_V_per_m2": 3.16, "asymmetry": 0.52, "isotope": "35Cl", "quadrupole_coupling_size_MHz": 6.25, "highest_NQR_line_MHz": 3.26}}}, "ground_state": {"method": "r²SCAN+rVV10", "program": "dft", "energy_above_hull_meV_per_atom": 0, "magnetic_order": "none"}, "run_times": {"this_property": ["r²SCAN+rVV10 single point with electric field gradients (8 atoms, 162 k-points, 800 eV cutoff): 25 s on 16 vCPUs (AMD EPYC)."]}}